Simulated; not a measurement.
{"step": "AlHCl* → AlCl* + H*", "face": "η₂-CuAl(001)", "about": "Part of a network of reactions for the thermal atomic layer deposition of CuAl on itself. The slab was cut from the crystal at rev-vdW-DF2's lattice (a = 12.064, b = 4.085, c = 6.914 Å), and is 11.3 Å thick, with its lowest 70% of atoms held and Al and Cu outermost. That cell is monoclinic, with β = 124.9°. In rev-vdW-DF2 it had the lowest surface energy of 43 endings of 6 low-index faces that aren't polar, each in its smallest cell, at chemical potentials midway between those of the film's equilibria with its two neighbouring solids. In rev-vdW-DF2's tests of this slab with Cl, CO and an adatom, a finer k-mesh than the energies' moved an energy of adsorption by up to 0.02 eV (1.6%), a wider cell (where the site was the same) by 0.01 eV (1.1%), and more held layers by 0.05 eV (3.6%), where the percentages are of those energies' mean size. The film is taken to be this form of the crystal, though it may grow in another, or be amorphous.", "method": "Plane-wave PAW DFT in our DFT code. rev-vdW-DF2 made the structures and vibrations, from starts that learned potentials proposed, and r²SCAN+rVV10, optB88-vdW and RPBE are single points on those structures. optB88-vdW is close kin to rev-vdW-DF2, so their agreement shows little, and RPBE has no dispersion, so it binds large fragments too weakly. A star marks what is adsorbed. Each fragment is alone in its cell on a clean face, where a film that grows is crowded and rough. Energies are electronic, with no zero-point energy unless they say so. The slab is Al60Cu55, with its lowest 80 atoms held, in a cell of 1.23 nm² by 27.5 Å, with a dipole correction. Its k-mesh is 2×2 shifted for structures and 3×3 shifted for energies, which are extrapolated from a Gaussian smearing of 0.2 eV. Each energy had a search for lower electronic states. rev-vdW-DF2's also tested for a magnet, and the other methods have spin only where it found one. Wavenumbers are with the slab held still, so by the reduced mass the stretch of a bond to one of its atoms is too low, by up to about half where that atom is much the lighter. Reactants and products are each at their lowest found, and apart, from runs that aren't among those timed here. Atoms count as bonded within 1.22 times the sum of their covalent radii plus 0.1 Å, and hollows of different stacking aren't told apart.", "search": "The learned potential PET-MAD began 18 scans and 40 guesses with the bonds half made, and refined the lowest, which it also tried at 24 other places. Another learned potential climbed from 32 copies of the lowest tops. DFT tried 3 of the lowest paths, and a lower one may exist. Moves between sites and conformers are taken to be faster than the step. One calculator jumped between all these structures, which is the likely cause of any warning on its trajectory's energy.", "known_errors": ["Against 15 barriers of small molecules on Ru, Rh, Ir and NiAl, derived from measurements (three are those of functionals that match molecular beams, one of them RPBE), the mean absolute error was 0.41 eV (46% of the mean size) in rev-vdW-DF2, 0.50 (55%) in r²SCAN+rVV10, 0.35 (39%) in optB88-vdW and 0.16 (18%) in RPBE. On average rev-vdW-DF2 put the 7 from the gas 0.56 eV (77%) too low, the 5 splittings on the surface 0.29 eV (31%) too low and the 3 recombinations 0.28 eV (22%) too high. In rev-vdW-DF2, 29 differences between them of over 0.2 eV (0.87 on average) were 58% off, and 86% had the right sign. So rev-vdW-DF2 missed our pass mark (0.2 eV and 25%, with differences under 50% off and 85% right in sign). RPBE met it. Trends between faces are barely tested. No measured case had a halogen, a precursor or a large ligand, or was on Mo or a silicide.", "In all 26 whole reactions that were checked against tabulated enthalpies (of metal halides, carbonyls and RuO₄), all four methods put the way from the gaseous precursor to the film too far uphill, by a mean 1.6 to 1.9 eV a molecule (47% to 57% of the mean size). Their spread doesn't show this error, and how it's shared among the steps is unknown.", "A random 162 steps were searched again on PET-MAD alone, about three times as hard and from another seed. In rev-vdW-DF2 its top was over 0.1 eV lower (about 14% of a typical barrier) in 24, and that much higher in 11. Only 10 of the lower ones were converged saddles that lead to the products, and those were at most 0.5 eV lower.", "As a test of the program alone, VASP made r²SCAN+rVV10 single points on the same structures for 1099 steps of smaller fragments without spin. Its barriers differed from our DFT code's by a mean 0.004 eV (0.6% of their mean size), and by at most 0.03."], "outcome": "The top is a saddle that was converged on DFT's forces, with a negative curvature along its mode. DFT relaxations from its two sides gave the structures before and after it. Those could stop at 0.05 eV/Å, so either may be a shelf and no true minimum.", "top_above_the_reactants_eV": {"rev-vdW-DF2": 0.7, "r²SCAN+rVV10": 0.75, "optB88-vdW": 0.78, "RPBE": 0.93, "range": "0.23 eV, 29% of their mean size (0.08 eV without RPBE)"}, "reaction_energy_eV": {"rev-vdW-DF2": 0.19, "r²SCAN+rVV10": 0.33, "optB88-vdW": 0.16, "RPBE": 0.37, "range": "0.21 eV, 80% of their mean size (0.17 eV without RPBE)", "signs": "agree"}, "rates": {"about": "By transition-state theory, at kT/h over the highest in free energy of the top and the two sides, with no tunnelling, diffusion or count of equivalent paths. Where two fragments meet, a constant is per site, and is to be multiplied by both coverages. The adsorbate's atoms vibrate harmonically on a rigid slab, with imaginary modes and those under 50 cm⁻¹ raised to that, which understates the entropy of what is loosely bound.", "°C": [200, 300, 400], "forward": {"rev-vdW-DF2_zero_point_change_to_the_top_eV": -0.06, "rev-vdW-DF2_prefactor_over_the_top_at_300_°C_per_s": "3.5e+12", "log10_rate_constant_per_s": {"rev-vdW-DF2": [5.6, 6.9, 7.8], "r²SCAN+rVV10": [5.1, 6.4, 7.4], "optB88-vdW": [4.8, 6.2, 7.2], "RPBE": [3.2, 4.9, 6.1], "range": [2.4, 2.0, 1.7], "range_without_RPBE": [0.8, 0.7, 0.6]}}, "backward": {"rev-vdW-DF2_zero_point_change_to_the_top_eV": -0.04, "rev-vdW-DF2_prefactor_over_the_top_at_300_°C_per_s": "6.7e+12", "log10_rate_constant_per_s": {"rev-vdW-DF2": [7.7, 8.6, 9.3], "r²SCAN+rVV10": [8.6, 9.4, 9.9], "optB88-vdW": [6.5, 7.7, 8.5], "RPBE": [7.2, 8.2, 8.9], "range": [2.1, 1.7, 1.4], "range_without_RPBE": [2.1, 1.7, 1.4]}}}, "in_rev-vdW-DF2": {"apart": {"AlHCl*": "Al to 3 Al and 1 Cu; H to 1 Al", "AlCl*": "Al to 3 Al and 2 Cu; Cl to 1 Al", "H*": "H to 1 Al"}, "along_the_path": {"before": {"eV_against_the_top_on_the_structures_mesh": -0.25, "parting_Al1–H3_Å": 1.73, "bonded": "Al to 3 Al and 2 Cu; Cl to 1 Al; H to 1 Cu"}, "top": {"eV_against_the_top_on_the_structures_mesh": 0.0, "parting_Al1–H3_Å": 2.67, "bonded": "Al to 3 Al and 2 Cu; Cl to 1 Al; H to 1 Cu"}, "after": {"eV_against_the_top_on_the_structures_mesh": -0.15, "parting_Al1–H3_Å": 3.49, "bonded": "Al to 3 Al and 2 Cu; Cl to 1 Al; H to 1 Al and 1 Cu"}}, "at_the_top": {"bonds_to_the_slab_Å": {"Al1–Al(s)": [2.6, 2.62, 2.87], "Al1–Cu(s)": [2.67, 2.78], "Cl2–Al(s)": [2.37], "H3–Cu(s)": [1.54]}, "own_bonds_Å": {"Al1–Cl2": 2.36}, "bader_charge_e": -0.55, "bader_charges_e": {"Al1": 0.59, "Cl2": -0.89, "H3": -0.26}, "work_function_eV": {"clean": 4.09, "with_it": 4.33}, "d_band_centre_of_the_bonded_atoms_when_clean_eV": -3.68, "largest_move_of_a_slab_atom_Å": 0.3, "wavenumbers_cm-1": "375i 93 112 152 178 203 317 374 1677", "structure_Å": "Al1 0.00 0.00 1.52; Cl2 2.02 -0.89 2.36; H3 1.79 1.98 1.53; Cu(s) 0.24 -0.01 -1.24; Al(s) 2.42 -0.46 0.06; Al(s) -1.26 1.75 0.07; Cu(s) 1.28 1.85 0.08; Al(s) -1.02 -2.03 0.21"}}, "run_times": ["a search for a fragment's poses with the learned potential PET-MAD (118 atoms): 174 s on 16 vCPUs (AMD EPYC).", "a search for a step's saddles with the learned potential PET-MAD (118 atoms): 2,066 s on 16 vCPUs (Intel Xeon).", "rev-vdW-DF2 search for a saddle and its ends in our DFT code, with the learned potential PET-MAD choosing the steps (118 atoms): 994 s on 16 vCPUs (AMD EPYC).", "rev-vdW-DF2 relaxation of a slab in our DFT code (115 atoms): 109 s on 16 vCPUs (Intel Xeon).", "rev-vdW-DF2 single point on a slab in our DFT code, with a search for lower electronic states, 3 runs (115 to 118 atoms): 61 to 696 s each on 16 vCPUs (Intel Xeon).", "r²SCAN+rVV10 single point on a slab in our DFT code, with a search for lower electronic states, 2 runs (115 to 118 atoms): 171 to 290 s each on 16 vCPUs (AMD EPYC).", "optB88-vdW single point on a slab in our DFT code, with a search for lower electronic states, 2 runs (115 to 118 atoms): 89 to 266 s each on 16 vCPUs (AMD EPYC, Intel Xeon).", "RPBE single point on a slab in our DFT code, with a search for lower electronic states, 2 runs (115 to 118 atoms): 43 to 44 s each on 16 vCPUs (AMD EPYC).", "searches for saddles and their ends with a learned potential, and not DFT (118 atoms): 12 s on one shared H100.", "rev-vdW-DF2 force constants of an adsorbate by finite differences in our DFT code (118 atoms): 1,068 s on 16 vCPUs (Intel Xeon)."]}